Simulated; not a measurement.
{"formula": "K2AgIrCl6", "space_group": "R-3", "property": "effective masses", "method": {"name": "r²SCAN+rVV10 without spin–orbit coupling or phonons, as the bare bands' conductivity masses, averaged over each edge's carriers at 300 K", "program": "The DFT code and BoltzTraP2 26.3.1", "known_error": "We have no test on the edges of a gap that may lie between d levels, whose masses depend strongly on the functional."}, "notes": ["A carrier's mass is the harmonic mean over directions.", "The distance to the next band is the least at one k-point, among the states within 0.1 eV of the edge.", "Spin–orbit coupling on its heavy atoms can change the masses markedly.", "Coordinates of k are in the reciprocal axes of the conventional cell.", "The remaining notes are on the crystal's structure and ground state.", "r²SCAN+rVV10 puts Cu's and Ag's filled d levels too high, so such a compound's gap is typically 1 to 2 eV too narrow, and can close.", "With spin–orbit coupling a gap in r²SCAN+rVV10 is usually too narrow, so it needn't be nearer the real one than the gap without."], "caution": "Some of these results are doubtful; see the notes after them.", "values": {"electron_mass_mₑ": 0.7, "electron_masses_by_direction_mₑ": {"in the ab plane": 0.73, "along c": 0.65}, "electron_density_of_states_mass_mₑ": 1.5, "effective_density_of_conduction_states_at_300_K_per_cm3": 4.4e+19, "conduction_bottom_at": "zone-boundary point k = (0, 0.5, 1)", "distance_to_the_next_conduction_band_eV": 1.41, "hole_mass_mₑ": 2.7, "hole_masses_by_direction_mₑ": {"in the ab plane": 2.7, "along c": 2.6}, "hole_density_of_states_mass_mₑ": 5.1, "effective_density_of_valence_states_at_300_K_per_cm3": 2.9e+20, "valence_top_at": "zone-boundary point k = (0, 0.5, 1)", "distance_to_the_next_valence_band_eV": 0.07}, "structure": {"cell": {"a": 7.136, "c": 16.347}, "sites": [["K", "6c", 0, 0, 0.2496], ["Ag", "3a", 0, 0, 0], ["Ir", "3b", 0, 0, 0.5], ["Cl", "18f", 0.0279, 0.4472, 0.2485]], "relaxed_in": "r²SCAN+rVV10", "starting_structure": "a calculated one from the Alexandria database"}, "ground_state": {"method": "r²SCAN+rVV10", "program": "dft", "energy_above_hull_meV_per_atom": 13, "magnetic_order": "none"}, "notes_on_the_results": {"notes": ["The gap of these bands, 1.49 eV, is well under HSE06's with spin–orbit coupling, 2.48, so their edges may be other states than the real ones, or have other shapes."]}, "run_times": {"this_property": ["r²SCAN+rVV10 single point with band energies (10 atoms, 50 k-points, bands at 40 k-points): 7 s on 4 vCPUs (AMD EPYC).", "r²SCAN+rVV10 single point with band energies, 4 runs (10 atoms, 50 k-points): from 9 s (bands at 320 k-points) to 16 s (bands at 252 k-points) on 16 vCPUs, summing to 50 s.", "BoltzTraP2, band interpolation and Boltzmann transport (10 atoms, 4 bands, 531 irreducible k-points): 5 s on 4 vCPUs (AMD EPYC).", "Together these used 14 vCPU-minutes."]}}